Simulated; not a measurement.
{"formula": "Be2C", "space_group": "Fm-3m", "property": "the elastic constants, and the bulk, shear and Young's moduli, in a hybrid", "method": {"name": "small strains in a hybrid, starting from the crystal as relaxed in B3LYP", "program": "dft", "run_in": "B3LYP", "as_run": ["The DFT code strained the relaxed crystal in B3LYP. Its stresses are corrected for a coarse k-mesh by runs of r²SCAN."], "in_general": "The crystal is strained slightly along each independent direction, in the hybrid that relaxed it and its own magnetic order. Each cell's atoms are relaxed on a coarse k-mesh, and r²SCAN's change of stress on a fine one corrects for that, except in a magnetic or correlated insulator, or where a strain nearly closes r²SCAN's gap. The moduli are Hill's means at 0 K. The DFT code relaxes the crystal and each strained cell's atoms, and gives the stresses. Our own scripts combine them and fit the constants."}, "notes": ["The DFT code strained the relaxed crystal in B3LYP. Its stresses are corrected for a coarse k-mesh by runs of r²SCAN."], "values": {"bulk_modulus_in_GPa": 208, "shear_modulus_in_GPa": 238, "Young's_modulus_in_GPa": 517}, "structure": {"cell": {"a": 4.318}, "sites": [["Be", "8c", 0.25, 0.25, 0.25], ["C", "4a", 0, 0, 0]], "relaxed_in": "B3LYP", "starting_structure": "a measured one from the Crystallography Open Database"}, "notes_on_the_results": {"notes": ["Elastic constants in GPa (atoms relaxed under strains of about 1%): C₁₁ = 607, C₁₂ = 8.3, C₄₄ = 204.", "A polycrystal, by Hill's mean: bulk modulus 208 GPa, shear modulus 238 GPa, Young's modulus 517 GPa, Poisson's ratio 0.09.", "Held at the hybrid's lattice and not its own, and with its atoms relaxed, r²SCAN gives a bulk modulus of 209 GPa and a shear modulus of 244 GPa."]}, "run_times": {"this_calculation": ["r²SCAN relaxation in a fixed cell for the elastic constants, 3 runs (3 atoms, 10×10×10 k-mesh): from 2 s (1 step) to 5 s (3 steps) on 4 vCPUs (Intel Xeon), summing to 12 s.", "B3LYP relaxation in a fixed cell for the elastic constants, 2 runs (3 atoms, 6×6×6 k-mesh, 3 steps): 14 s each on 16 vCPUs (Intel Xeon).", "r²SCAN single point for the elastic constants, 4 runs (3 atoms): from 1 s (6×6×6 k-mesh) to 2 s (10×10×10 k-mesh) on 4 vCPUs (Intel Xeon), summing to 6 s.", "Together these used 8.7 vCPU-minutes."]}}